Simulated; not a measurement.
{"formula": "Sr2RhC2", "space_group": "P-3m1", "property": "relaxed structure and formation energy", "method": {"name": "r²SCAN", "program": "dft", "known_error": "On alloys and other crystals with few anions or none in our tests, it missed measured formation enthalpies by 0.05 eV per atom and volumes by 1.5% on average. Its competing phases and elements may have used one too. Put on one zero, their energies agreed within 0.13 meV per atom in nine of ten, but about one magnetic run in fifty ended in another state."}, "notes": ["A learned potential took the relaxation's first steps, and DFT finished it. No distortion of lower symmetry was looked for, except any that an order of spins or orbitals brings, so the crystal may be unstable against one.", "The hull is built from a list of measured and predicted phases of these elements, in the same method. Most of those were relaxed by a learned potential and then loosely by DFT, which in a few left the potential's cell as it was.", "In our tests the cohesive energies of 22 transition metals missed by 0.4 eV per atom on average, and a compound carries its elements' errors in proportion.", "The states at the Fermi level are averaged over about 0.1 eV.", "Our list of phases has no other structure of this formula, so none was compared."], "caution": "Some of these results are doubtful; see the notes after them.", "structure": {"cell": {"a": 4.766, "c": 5.327}, "sites": [["Sr", "2d", "1/3", "2/3", 0.259], ["Rh", "1a", 0, 0, 0], ["C", "2c", 0, 0, 0.3778]], "relaxed_in": "r²SCAN", "before_relaxation": {"source": "a calculated one, made by putting other elements into a structure from the Materials Project or the Crystallography Open Database and relaxing it with the learned potential PET-OMat", "space_group": "P-3m1", "cell": {"a": 4.774, "c": 5.361}, "sites": [["Sr", "2d", "1/3", "2/3", 0.2592], ["Rh", "1a", 0, 0, 0], ["C", "2c", 0, 0, 0.3773]]}}, "values": {"formation_energy_eV_per_atom": -0.29, "energy_above_hull_meV_per_atom": 0, "cohesive_energy_eV_per_atom": 5.14, "band_gap_eV": 0.0, "states_at_fermi_level_per_eV_per_atom": 0.56, "unenhanced_sommerfeld_coefficient_mJ_per_K2_per_mol_of_atoms": 1.31, "density_g_per_cm3": 4.79, "volume_Å3_per_atom": 20.96, "magnetic_order": "ferromagnetic", "kind_of_order_is_decided_in_this_method": false, "net_moment_μB_per_formula_unit": 0.15, "dimensions_of_bonding": 3, "is_polar": false, "nearest_neighbours_Å": {"C–C": 1.3, "Rh–C": 2.01, "Sr–C": 2.82}, "neighbours": {"Sr": "3 C at 2.82 Å [SrC₃, with angles of 115°; 3 more C at 3.36 Å]", "Rh": "2 C at 2.01 Å (180° apart)", "C": "1 C at 1.30 Å, 1 Rh at 2.01 Å (C–C–Rh 180°) and 3 Sr at 2.82 Å"}, "shortest_distances_of_other_pairs_Å": {"Sr–Rh": 3.08, "Sr–Sr": 3.76}, "lowest_mixture_of_other_formulas": [{"formula": "Sr3RhC4", "space_group": "C2/m", "share_of_atoms": 0.436, "formation_energy_eV_per_atom": -0.228, "structure_is_from": "Alexandria"}, {"formula": "Sr4Rh3C5", "space_group": "C2/m", "share_of_atoms": 0.436, "formation_energy_eV_per_atom": -0.253, "structure_is_from": "OQMD"}, {"formula": "Sr5Rh2", "space_group": "C2/c", "share_of_atoms": 0.127, "formation_energy_eV_per_atom": -0.195, "structure_is_from": "Alexandria"}], "energy_above_that_mixture_meV_per_atom": -56}, "notes_on_the_results": {"notes": ["Through its 3 C, Sr shares corners with 6 Sr (Sr–C–Sr 115°). That count leaves out Rh.", "The formation energy is relative to fcc Sr (ferromagnetic in r²SCAN, unlike the real metal; the moments lower that metal by about 8 meV per Sr atom), fcc Rh and graphite.", "The magnetic order is undecided, since no order with opposed spins was tried. DFT often gives a metal weak moments that the real one lacks, so this one's may not be real."]}, "run_times": {"relaxation_and_ground_state": ["r²SCAN single point, 5 runs (5 atoms): from 7 s (448 k-points, light settings) to 43 s (1,080 k-points, spin-polarised) on 4 vCPUs, summing to 82 s.", "r²SCAN relaxation (5 atoms, 448 k-points, spin-polarised, 6 steps): 56 s on 4 vCPUs (Intel Xeon Platinum 8259CL).", "r²SCAN single point with band energies (5 atoms, 1,080 k-points, bands at 250 k-points, spin-polarised): 30 s on 4 vCPUs (AMD EPYC).", "Together these used 11 vCPU-minutes."]}}